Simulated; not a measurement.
{"conductor": "TiC (rock salt)", "boundary": "Σ11 (113)[1-10] symmetric tilt boundary", "disorientation_deg": 50.5, "series": ["The resistance of grain boundaries in TiC (rock salt): symmetric tilt about [1-10]", "The resistance of grain boundaries in TiC (rock salt): symmetric tilt about [11-2]", "The resistance of grain boundaries in TiC (rock salt): the misorientation of the (113) twin, on other planes through [1-10]", "The resistance of the Σ11 (113)[1-10] symmetric tilt boundary in cubic conductors"], "method": "Landauer transmission at zero bias between two semi-infinite perfect crystals, from plane-wave PAW DFT in our DFT code, in r²SCAN, PBEsol and LAK (the meta-GGA of Lebeda, Aschebrock and Kümmel), all on one structure. The junction's potential comes from a slab of 106 atoms, with about 25 Å or more of each crystal, k-points that span 57 Å or more, Fermi–Dirac occupations at 300 K and no search for lower electronic states. Each crystal's potential comes from a bulk run of its own. The plane waves fade out smoothly around 390 eV in r²SCAN, 390 eV in PBEsol and 570 eV in LAK. The conductance per area, G, is averaged over the electrons' energies at 300 K, with the atoms at rest, and is summed over 1,470 inequivalent k-points in r²SCAN, which the program refined. With G₁ and G₂ the perfect crystals' ballistic conductances, the specific resistance is 1/G − (1/G₁ + 1/G₂)/2, a formula that takes the arriving electrons' directions to be randomised. 1 fΩ m² is 10⁻¹⁵ Ω m². In r²SCAN, PBEsol and LAK we left out the program's second self-consistent run, at 300 K and on refined k-points.", "structure_found_by": "The clean boundary is flat, ordered and at 0 K. 669 trials on interatomic potentials, ranked by the learned potential PET-MAD, proposed its forms, at the crystal's own composition. r²SCAN relaxed the best in a periodic bicrystal, whose boundaries are about 13 Å apart, and this is the lowest that ended soundly, or the simplest that ties with it. It was then set between two perfect crystals at r²SCAN's lattice, which were held at the offset of that bicrystal's grains, and r²SCAN relaxed the 20 Å between them again, in a slab with about 7 Å or more of each.", "tests": "On 15 ordered grain boundaries in 11 conductors, 25 Å of each crystal in the slab changed the resistance by at most 0.5%. Relaxing a region about 10 Å thicker around each of those boundaries changed its resistance by at most 2%. As a second code, SIESTA with TBtrans repeated 200 of our smaller ordered boundaries in PBEsol, on the same structures and by the same formula. Of those, 95 had a guest, and 183 were drawn at random. It gave no result on 2 more. Our DFT code's whole resistance differed from SIESTA's by a median 1.3%, and by at most 20%.", "lab_check": "We found no usable measurement of the resistance of a boundary or fault in such a compound. On elemental metals' clean boundaries this method missed its lab check, as in earlier studies, since real polycrystals resisted up to several times as much.", "results": {"r²SCAN": {"specific_resistance_fOhm_m2": 19.3, "conductance_per_fOhm_m2": 0.04463, "perfect_crystal's_ballistic_conductance_per_fOhm_m2": 0.323, "percent_of_channels_reflected": 86.2, "program's_estimate_of_the_k_sum's_error_in_the_conductance_percent": 0.9}, "PBEsol": {"specific_resistance_fOhm_m2": 16.9, "conductance_per_fOhm_m2": 0.04999, "perfect_crystal's_ballistic_conductance_per_fOhm_m2": 0.32, "percent_of_channels_reflected": 84.4, "program's_estimate_of_the_k_sum's_error_in_the_conductance_percent": 0.9}, "LAK": {"specific_resistance_fOhm_m2": 19.0, "conductance_per_fOhm_m2": 0.04536, "perfect_crystal's_ballistic_conductance_per_fOhm_m2": 0.327, "percent_of_channels_reflected": 86.1, "program's_estimate_of_the_k_sum's_error_in_the_conductance_percent": 0.9}}, "range_across_methods_as_percent_of_their_mean": 13.2, "resistivity_that_one_such_boundary_across_a_line_every_10_nm_would_add_uOhm_cm": {"r²SCAN": 193, "PBEsol": 169, "LAK": 190}, "copper_calculated_likewise": {"boundary": "Σ5 (210)[001] symmetric tilt boundary", "specific_resistance_fOhm_m2": {"r²SCAN": 0.142, "PBEsol": 0.14, "LAK": 0.146}, "this_boundary's_over_that": {"r²SCAN": 140, "PBEsol": 120, "LAK": 130}}, "the_boundary": {"about": "In r²SCAN, for the clean boundary in the periodic bicrystal. A bond joins unlike atoms within 2.7 Å. An atom is disturbed if its neighbours lie, as a root mean square, over a tenth of the shortest bond from their places in either grain.", "lattice_constants_A": [4.328, 4.328, 4.328], "energy_J_m2": 1.408, "excess_volume_A3_per_A2": 0.15, "repeat's_area_A2": 15.5, "the_boundary's_plane_is": "no mirror or glide plane", "disturbed_atoms_per_nm2": 45.1, "net_bonds_missing_per_nm2": 6.4, "shortest_distances_A": {"bicrystal": {"C–C": 1.4, "C–Ti": 2.04, "Ti–Ti": 2.96}, "bulk": {"C–C": 3.06, "C–Ti": 2.16, "Ti–Ti": 3.06}}}, "its_electrons": {"method": "r²SCAN", "percent_reflected_at_0.15_eV_below_the_Fermi_level_at_it_and_0.15_eV_above": [87, 87, 79], "least_and_most_Bader_charge_e": {"between_the_crystals": {"C": [-1.93, -1.19], "Ti": [1.49, 1.79]}, "in_the_lower_crystal": {"Ti": 1.79, "C": -1.79}}}, "structure": {"repeat_in_the_plane_A": [[3.0601, 0.0, 0.0], [1.53, 5.0745, 0.0]], "lower_crystal": {"fills_the_heights_below_A": 3.246, "vectors_A": [[-3.0601, 0.0, 0.0], [1.53, -5.0745, 0.0], [1.53, -2.3066, 1.3048]], "atoms_A": [["Ti", 2.295, 2.74, 6.835], ["C", 2.295, 4.585, 10.097]]}, "atoms_between_A": [["C", 2.295, 0.896, 3.565], ["Ti", 0.765, 2.278, 4.22], ["C", 2.295, 3.662, 4.871], ["Ti", 3.825, 5.046, 5.523], ["C", 0.765, 1.353, 6.176], ["Ti", 2.295, 2.739, 6.821], ["C", 3.825, 4.119, 7.482], ["Ti", 0.765, 0.435, 8.126], ["C", 2.295, 1.815, 8.781], ["Ti", 3.825, 3.195, 9.407], ["C", 2.295, 4.575, 10.088], ["Ti", 2.295, 0.891, 10.725], ["C", 0.765, 2.285, 11.449], ["Ti", 2.295, 3.661, 11.966], ["C", 2.295, 0.021, 12.633], ["Ti", 0.765, 1.285, 13.312], ["C", 3.825, 4.333, 13.808], ["Ti", 2.295, 3.229, 14.954], ["C", 0.765, 1.871, 15.443], ["Ti", 2.295, 0.53, 16.177], ["C", 2.295, 4.2, 16.75], ["Ti", 3.825, 2.807, 17.466], ["C", 2.295, 1.407, 18.061], ["Ti", 0.765, 0.034, 18.761], ["C", 3.825, 3.721, 19.379], ["Ti", 2.295, 2.337, 20.049], ["C", 0.765, 0.951, 20.687], ["Ti", 3.825, 4.639, 21.351], ["C", 2.295, 3.257, 21.992], ["Ti", 0.765, 1.869, 22.646]], "upper_crystal": {"fills_the_heights_above_A": 22.97, "vectors_A": [[3.0601, 0.0, 0.0], [-1.53, 5.0745, 0.0], [-1.53, 2.3066, 1.3048]], "atoms_A": [["Ti", 2.295, 2.334, 20.034], ["C", 2.295, 0.489, 23.296]]}}, "run_times": ["r²SCAN relaxation between two leads, in our DFT code (52 atoms): 37 s on 32 vCPUs (AMD EPYC).", "r²SCAN transmission in our DFT code (106 atoms): 80 s on one H100.", "PBEsol transmission in our DFT code (106 atoms): 58 s on one H100.", "LAK transmission in our DFT code (106 atoms): 104 s on one H100."]}